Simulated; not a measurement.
{"formula": "Cs3SiF7", "space_group": "P4/mbm", "property": "large polarons", "method": {"name": "r²SCAN, by Fröhlich's model and Feynman's solution of it, from the band masses, the Born charges and the vibrations at Γ", "program": "dft", "known_error": "In our tests on six simple semiconductors and halides, the electrons' coupling lay within 20% of the value that follows from measurements in five (listed by Devreese, arXiv:cond-mat/0004497) and was half of it in CuCl (whose measured phonon we took from memory), and holes, edges of d or f bands and compounds of Pb, Bi or Po weren't tested."}, "notes": ["Masses are in electron masses, at the polar phonons' energy from each band edge, and α is the Fröhlich coupling. The model leaves out short-range forces, which can trap a carrier whatever its α.", "The remaining notes are on the crystal's structure and ground state.", "The gap of a halide in r²SCAN is typically 25 to 35% too narrow, by our tests."], "structure": {"cell": {"a": 8.256, "c": 6.175}, "sites": [["Cs", "2a", 0, 0, 0], ["Cs", "4h", 0.1935, 0.6935, 0.5], ["Si", "2d", 0, 0.5, 0], ["F", "2b", 0, 0, 0.5], ["F", "4g", 0.1452, 0.6452, 0], ["F", "8k", 0.3973, 0.8973, 0.1953]], "relaxed_in": "r²SCAN", "starting_structure": "a measured one from the Crystallography Open Database"}, "values": {"electron_frohlich_coupling": 5.14, "electron_polaron_binding_meV": 153, "electron_polaron_mass_m_e": 1.9, "hole_frohlich_coupling": 19.7, "hole_polaron_binding_meV": null, "hole_polaron_mass_m_e": null, "mean_longitudinal_polar_phonon_meV": 28}, "ground_state": {"method": "r²SCAN", "program": "dft", "energy_above_hull_meV_per_atom": 0, "magnetic_order": "none"}, "notes_on_the_results": {"notes": ["ε∞ is 2.17 and ε₀ is 7.30, and 1/ε∞ − 1/ε₀, as a mean over directions, is 0.325. The longitudinal polar modes that screen most lie between 13 and 94 meV. One mean stands for them only roughly.", "Electrons, at Γ: the conductivity mass is 0.45, and α uses ⟨√m⟩² = 0.45. Summed over the polar modes, α is 5.14, and with a mean phonon of 28 meV the length √(ħ/2mω) is 17.6 Å. The polaron is bound by 153 meV, and its mass is 1.9.", "Holes, at Γ: the conductivity mass is 2.8, and α uses ⟨√m⟩² = 6.6, over 2 bands. Summed over the polar modes, α is 19.65, and with a mean phonon of 28 meV the length √(ħ/2mω) is 4.5 Å. The polaron is bound by 1220 meV, and its mass is 8700. With the band's anisotropy, the coupling adds to the polaron's mass, to first order, as α = 21.74 would in a round band. The bands' mixing, which is left out, would make the polaron heavier. By direction and band, the masses run from about 0.91 to 86 or more, so one mass stands for them only roughly. The polaron's binding and mass count as no value, since so strongly coupled a carrier may well trap itself and hop, which a large polaron's model doesn't describe. The conductivity mass and the polaron's mass are unsure, since they depend on how the band is interpolated and averaged between the calculated directions.", "Each band within 0.12 eV of an edge is calculated out to 0.4 Å⁻¹ from it, and interpolated smoothly between the calculated directions. The conductivity mass is from the carriers' mean squared speed in those bands, by Boltzmann's weights. Their kT is set to two fifths of the phonons' energy, so that a parabolic band's current would be carried at that energy.", "For the coupling and the range of masses, a band is taken as a parabola in each direction, which understates α and the polaron's mass where it flattens further out. Where it doesn't reach the phonons' energy, the parabola is fitted where it comes nearest to that, and is rough. In the coupling, a split-off band counts by its Boltzmann factor at 300 K, or is left out if it's over 0.04 eV away and flat in some direction. A polaron's mass is the conductivity mass times the factor that Feynman's whole solution gives for the ellipsoid that best fits its band."]}, "run_times": {"this_property": ["r²SCAN DFPT Γ-point phonons, permittivity and Born charges with their ground state (22 atoms, 24 k-points, further k-points of its own for the field's response): 30 s on 16 vCPUs (AMD EPYC).", "r²SCAN single point with band energies (22 atoms, 24 k-points, bands at 49 k-points): 11 s on 16 vCPUs (AMD EPYC).", "r²SCAN single point with band energies (22 atoms, 24 k-points, bands at 169 k-points): 41 s on 4 vCPUs (Intel Xeon).", "Together these used 14 vCPU-minutes."]}}